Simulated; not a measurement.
{"formula": "C30H26N4S4", "space_group": "P-1", "property": "refractive index and optical absorption", "method": {"name": "r²SCAN+rVV10 by independent particles, moved to HSE06's gap, without excitons, local fields, phonons or spin–orbit coupling", "program": "dft", "known_error": "In our tests on three crystals of molecules or rare-gas atoms the refractive index was 6 to 9% too high, partly because their relaxed cells are denser than the measured ones."}, "notes": ["Local fields, which are strong in a molecule or a molecular ion, would lower the index most along its bonds, and can halve the birefringence.", "The onsets rest on HSE06's gap, which is too narrow in such crystals, and leave out excitons, which lower a real edge and so take back much of that error, or reverse it. In our two tests, that gap lay 0.3 and 0.4 eV above the measured edge of absorption.", "Coordinates of k are in the reciprocal axes of the conventional cell.", "The remaining notes are on the crystal's structure and ground state.", "In a crystal of molecules, the gap in r²SCAN+rVV10 was typically 35 to 45% narrower than by G₀W₀ in our tests."], "caution": "The crystal's structure or ground state is in some doubt; see the notes after the results.", "values": {"refractive_index_at_long_wavelengths": 1.9, "electronic_permittivity": 3.59, "refractive_index_at_589_nm": 1.96, "refractive_index_at_589_nm_by_polarisation": {"at 19° from b": 1.8, "at 36° from a": 2.02, "at 33° from c": 2.06}, "birefringence_at_long_wavelengths": 0.223, "birefringence_at_589_nm": 0.262, "abbe_number": 18, "onset_of_direct_absorption_at_1_per_μm_eV": 4.03, "onset_above_band_gap_eV": 0.1, "onset_of_direct_absorption_at_10_per_μm_eV": 4.1, "direct_absorption_at_589_nm_per_μm": 0, "efficiency_of_an_ideal_solar_cell_0.5_μm_thick_by_direct_absorption_percent": 0.0}, "structure": {"cell": {"a": 7.938, "b": 8.6, "c": 11.029, "alpha": 75.33, "beta": 67.75, "gamma": 64.78}, "sites": [["C", "2i", 0.0318, 0.494, 0.1622], ["C", "2i", 0.1245, 0.5939, 0.0639], ["C", "2i", 0.156, 0.1371, 0.6201], ["C", "2i", 0.1144, 0.3157, 0.1581], ["C", "2i", 0.1122, 0.9703, 0.8186], ["C", "2i", 0.1412, 0.7902, 0.4878], ["C", "2i", 0.283, 0.2464, 0.0576], ["C", "2i", 0.2913, 0.9481, 0.8263], ["C", "2i", 0.3373, 0.1265, 0.6196], ["C", "2i", 0.3228, 0.6357, 0.4937], ["C", "2i", 0.3659, 0.3593, 0.9637], ["C", "2i", 0.4059, 0.0285, 0.7236], ["C", "2i", 0.3689, 0.5579, 0.2733], ["C", "2i", 0.3906, 0.6028, 0.6008], ["C", "2i", 0.4341, 0.5303, 0.3907], ["H", "2i", 0.1015, 0.4459, 0.7615], ["H", "2i", 0.0652, 0.7333, 0.0641], ["H", "2i", 0.016, 0.9123, 0.8963], ["H", "2i", 0.0478, 0.2306, 0.2314], ["H", "2i", 0.103, 0.8734, 0.5614], ["H", "2i", 0.1603, 0.8653, 0.3908], ["H", "2i", 0.212, 0.5873, 0.3016], ["H", "2i", 0.3057, 0.6848, 0.6804], ["H", "2i", 0.4218, 0.1917, 0.5387], ["H", "2i", 0.3395, 0.8683, 0.909], ["H", "2i", 0.3493, 0.1082, 0.0508], ["H", "2i", 0.4475, 0.4452, 0.2183], ["H", "2i", 0.5476, 0.0145, 0.7245], ["N", "2i", 0.0459, 0.0607, 0.7172], ["N", "2i", 0.2886, 0.5297, 0.966], ["S", "2i", 0.0758, 0.2577, 0.4834], ["S", "2i", 0.4105, 0.7395, 0.1551]], "relaxed_in": "r²SCAN+rVV10", "starting_structure": "a measured one from the Crystallography Open Database"}, "ground_state": {"method": "r²SCAN+rVV10", "program": "dft", "energy_above_hull_meV_per_atom": 204, "magnetic_order": "none"}, "notes_on_the_results": {"notes": ["Every transition is moved up by 0.79 eV, which makes the least direct gap 4.03 eV, as in HSE06. The band gap in HSE06 is 3.92 eV, and without phonons nothing is absorbed between the two.", "The transition across r²SCAN+rVV10's least direct gap, at a point near k = (−0.06, 0.38, 0.15), is weak: its Kane energy 2|p|²/m is 0.24 eV, as a mean over polarisations. The first transition at that point whose mean Kane energy is 1 eV or more lies 0.85 eV higher. But absorption is strong just above that gap, so the transition across the least direct gap doesn't describe the edge.", "The polarisations' onsets lie close together: their spread, from where one reaches 1 per μm to where all do, is 0.08 eV.", "Up to 11 eV, the mean ε₂, smoothed by 0.1 eV, has peaks of 3.9 at 4.6 eV, 4.4 at 5.1 eV, 4.3 at 6.8 eV and 2.1 at 9.2 eV.", "The remaining notes are on the crystal's structure and ground state.", "Its volume ends 8% smaller and its cell's a ends 6% shorter than in the measured structure from which it began. The calculation leaves out thermal and zero-point expansion."]}, "run_times": {"this_property": ["HSE06 single point with band energies (64 atoms, 12 k-points, bands at 7 k-points): 24 s on 32 vCPUs (Intel Xeon).", "r²SCAN+rVV10 single point with independent-particle optics (64 atoms, 32 k-points, 16-point k-mesh for the optics, 248 bands, k·p interpolation between the k-points): 50 s on 16 vCPUs (Intel Xeon).", "r²SCAN+rVV10 single point with independent-particle optics (64 atoms, 32 k-points, 1 k-point for the optics, 89 empty bands): 72 s on 16 vCPUs (Intel Xeon).", "Together these used 45 vCPU-minutes."]}}